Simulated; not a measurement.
{"formula": "Ag2GaBSe4", "space_group": "I-4", "property": "Seebeck coefficient against doping and temperature", "of": {"carriers": "electrons"}, "method": {"name": "Boltzmann equation at a constant relaxation time, on HSE06's bands with spin–orbit coupling, as our own script fitted them to its levels and r²SCAN's", "program": "The DFT code and BoltzTraP2 26.3.1"}, "notes": ["BoltzTraP2 interpolated the bands from 340 k-points that symmetry leaves distinct, and misses further points near the edges by about 1 meV.", "Each mass is that of one parabolic band with as many electrons and the same conductivity or Seebeck coefficient.", "The values without an axis are for grains of all orientations side by side.", "While one sign of carrier conducts, the coefficient depends on how the relaxation time changes with energy, and not on its length. The second set of values has scattering in proportion to the density of states, which in doped crystals missed measurements by more, nearly always falling short, and sometimes had the wrong sign.", "The highest power factor is sought among the dopings of 10¹⁷ to 10²¹ per cm³ that give the coefficient the carriers' own sign, and leave the Fermi level within 0.5 eV of the gap.", "Doping only moves the Fermi level in the static crystal's bands, which is crude at 10²¹ per cm³. Phonon drag and polarons are left out, and whether the crystal can be so doped or so heated isn't calculated.", "The remaining notes are on the crystal's structure and ground state.", "r²SCAN puts Cu's and Ag's filled d levels too high, so such a compound's gap is typically 0.6 to 1.1 eV too narrow, and can close."], "caution": "Some of these results are doubtful; see the notes after them.", "structure": {"cell": {"a": 5.883, "c": 10.154}, "sites": [["Ag", "2a", 0, 0, 0], ["Ag", "2c", 0, 0.5, 0.25], ["Ga", "2b", 0, 0, 0.5], ["B", "2d", 0, 0.5, 0.75], ["Se", "8g", 0.1935, 0.2786, 0.6366]], "relaxed_in": "r²SCAN", "starting_structure": "a calculated one from the Alexandria database"}, "values": {"net_doping_per_cm3": [1e+18, 1e+19, 1e+20, 1e+21], "seebeck_coefficient_microvolt_per_K": {"300 K": [-246, -88, -24, null], "600 K": [-336, -155, -48, null], "900 K": [-392, -204, -75, null]}, "seebeck_coefficient_with_scattering_by_density_of_states_microvolt_per_K": {"300 K": [-197, -54, -5, null], "600 K": [-280, -106, -10, null], "900 K": [-331, -146, -18, null]}, "seebeck_coefficient_by_axis_microvolt_per_K": {"a": {"300 K": [-246, -89, -24, null], "600 K": [-336, -156, -48, null], "900 K": [-393, -205, -75, null]}, "c": {"300 K": [-245, -88, -23, null], "600 K": [-334, -154, -47, null], "900 K": [-390, -203, -74, null]}}, "conductivity_over_relaxation_time_1e18_per_ohm_m_s": {"300 K": [0.19, 1.8, 12, null], "600 K": [0.18, 1.7, 12, null], "900 K": [0.16, 1.6, 12, null]}, "conductivity_over_relaxation_time_by_axis_1e18_per_ohm_m_s": {"a": {"300 K": [0.18, 1.7, 12, null], "600 K": [0.17, 1.6, 12, null], "900 K": [0.16, 1.5, 12, null]}, "c": {"300 K": [0.2, 1.8, 12, null], "600 K": [0.18, 1.7, 12, null], "900 K": [0.17, 1.6, 12, null]}}, "fermi_level_above_the_conduction_band_bottom_eV": {"300 K": [0.0, 0.11, 0.44, null], "600 K": [-0.07, 0.09, 0.43, null], "900 K": [-0.16, 0.05, 0.41, null]}, "conductivity_mass_in_electron_masses": {"300 K": [0.15, 0.16, 0.23, null], "600 K": [0.16, 0.17, 0.23, null], "900 K": [0.17, 0.18, 0.24, null]}, "seebeck_mass_in_electron_masses": {"300 K": [0.14, 0.14, 0.17, null], "600 K": [0.15, 0.15, 0.17, null], "900 K": [0.15, 0.15, 0.19, null]}, "highest_power_factor_over_relaxation_time_1e10_W_per_m_K2_s": {"300 K": 1.5, "600 K": 4.0, "900 K": 7.3}, "doping_at_that_power_factor_per_cm3": {"300 K": 5e+18, "600 K": 1e+19, "900 K": 3e+19}, "seebeck_coefficient_at_that_power_factor_microvolt_per_K": {"300 K": -132, "600 K": -135, "900 K": -134}, "gap_of_these_bands_eV": 1.87}, "ground_state": {"method": "r²SCAN", "program": "dft", "energy_above_hull_meV_per_atom": 29, "magnetic_order": "none"}, "notes_on_the_results": {"notes": ["The bands are r²SCAN's, corrected by a fit to HSE06's own levels at 36 k-points. Near the edges the fit misses a point that is left out of it by about 3 meV, on average.", "The bands have a gap of 1.87 eV, against a gap of 1.32 eV in r²SCAN with spin–orbit coupling.", "Within 0.3 eV of their bottom, the conduction bands have minima at Γ (one valley).", "A null Seebeck coefficient at one doping is where the Fermi level would lie over 0.5 eV beyond the gap, which wasn't calculated."], "on_the_method": {"known_error": "In our only tests with gaps over 1 eV in r²SCAN, on three oxides and TiCoSb, whose gaps reach 2.2 eV, it fell short of all 14 measured coefficients, typically by a third."}}, "run_times": {"this_property": ["r²SCAN+SOC single point with band energies, 7 runs (8 atoms, 4×4×4 k-mesh): from 13 s (bands at 15 k-points) to 33 s (bands at 91 k-points) on 16 vCPUs (AMD EPYC), summing to 2.8 min.", "r²SCAN+SOC single point with band energies, 2 runs (8 atoms, 4×4×4 k-mesh): 23 s (bands at 4 k-points) and 28 s (bands at 6 k-points) on 4 vCPUs (AMD EPYC).", "Gaussian-process model of a hybrid's correction to the bands, 3 runs: 1 s each on 4 vCPUs (AMD EPYC), summing to 3 s.", "HSE06+SOC single point with band energies, 2 runs (8 atoms, 3×3×3 k-mesh, light settings): 2.1 min (bands at 12 k-points) and 3.6 min (bands at 18 k-points) on 16 vCPUs (AMD EPYC).", "BoltzTraP2, band interpolation and Boltzmann transport (8 atoms, 12 bands, 340 irreducible k-points): 14 s on 4 vCPUs (AMD EPYC).", "BoltzTraP2, band interpolation and search for valleys (8 atoms, 12 bands, 340 irreducible k-points): 11 s on 4 vCPUs (AMD EPYC).", "Together these used 2.4 vCPU-hours."]}}